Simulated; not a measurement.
{"formula": "Sn(NH2)2F2", "space_group": "C2/m", "property": "electric field gradients and quadrupole couplings", "method": {"name": "r²SCAN+rVV10", "program": "dft", "known_error": "In our tests on 74 crystals, 83 quadrupole couplings of various elements lay typically 10% from the measured ones, and within 25% four times in five, though small ones can be far off."}, "notes": ["The gradients are for atoms at rest. Vzz is the tensor's principal value of largest size. A coupling is the size of eQVzz/h, for the isotope's tabulated quadrupole moment Q (Stone, IAEA, INDC(NDS)-0833, 2021). A site's number counts its element's sites in the structure's order.", "Spin–orbit coupling is left out, which can move the gradients at and beside Sn. In our tests it moved some heavy elements' by next to nothing, and Bi's in Bi₂Se₃ by over half.", "Our tests had no ²H, and no ¹⁴N in a molecule. Where water or a CH₃, NH₃ or NH₄ group turns, a measured coupling is an average, and can be far smaller.", "The remaining notes are on the crystal's structure and ground state.", "The gap in r²SCAN+rVV10 is typically 20 to 30% too narrow, by our tests."], "caution": "Some of these results are doubtful; see the notes after them.", "values": {"sites": {"Sn": {"Vzz_1e21_V_per_m2": 14.2, "asymmetry": 0.22}, "N": {"Vzz_1e21_V_per_m2": 2.68, "asymmetry": 0.84, "Vzz_axis": "at 32° to the line to its nearest atom, an H", "isotope": "14N", "quadrupole_coupling_size_MHz": 1.32, "highest_NQR_line_MHz": 1.27}, "H1": {"Vzz_1e21_V_per_m2": 3.13, "asymmetry": 0.06, "isotope": "2H", "quadrupole_coupling_size_MHz": 0.216, "highest_NQR_line_MHz": 0.166}, "H2": {"Vzz_1e21_V_per_m2": 3.43, "asymmetry": 0.08, "isotope": "2H", "quadrupole_coupling_size_MHz": 0.237, "highest_NQR_line_MHz": 0.182}, "F": {"Vzz_1e21_V_per_m2": 9.71, "asymmetry": 0.05}}}, "structure": {"cell": {"a": 10.676, "b": 3.265, "c": 4.974, "beta": 107.35}, "sites": [["Sn", "2a", 0, 0, 0], ["N", "4i", 0.3891, 0, 0.7629], ["H", "4i", 0.294, 0, 0.7696], ["H", "4i", 0.3872, 0, 0.5567], ["F", "4i", 0.1195, 0, 0.7548]], "relaxed_in": "r²SCAN+rVV10", "starting_structure": "a measured one, of the deuterated compound, from the Crystallography Open Database"}, "ground_state": {"method": "r²SCAN+rVV10", "program": "dft", "energy_above_hull_meV_per_atom": 0, "magnetic_order": "none"}, "notes_on_the_results": {"notes": ["By Löwdin's projections, N's p orbital along the axis of Vzz holds 1.36 electrons, and the two across it 1.52 each on average. These counts move charge from anions to cations, so they compare only between sites with like neighbours, and to about 0.03 electron. In our tests an imbalance of under 0.2 electron followed the gradient poorly.", "Where the asymmetry is near 1, Vzz's sign and axis say little."]}, "run_times": {"this_property": ["r²SCAN+rVV10 single point with electric field gradients (9 atoms, 450 k-points): 10 s on 4 vCPUs (AMD EPYC).", "r²SCAN+rVV10 single point (9 atoms, 450 k-points): 13 s on 4 vCPUs (AMD EPYC).", "Together these used 92 vCPU-seconds."]}}